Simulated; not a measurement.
{"material": "amorphous Zr₄₈Ta₃₃Cu₁₉", "family": "amorphous metals", "design": {"base": "Zr", "second": "Ta", "second_percent": 33, "third": "Cu", "third_percent": 19, "fourth": null, "fourth_percent": 0}, "nominal_atomic_percent": {"Cu": 19.0, "Ta": 33.0, "Zr": 48.0}, "method": "One cell of this glass, which learned potentials quenched from the melt and DFT then relaxed. One cell's values scatter about the glass's. So fast a quench leaves more disorder than a real glass has, and the composition may really crystallise or unmix. VASP then calculated the cells in r²SCAN at one k-point, without spin. A cell counts as relaxed if no force is over 0.15 eV/Å. For the moduli, our DFT code relaxed the atoms of this cell further, to a tolerance of 0.01 eV/Å, in r²SCAN at one k-point, at VASP's volume and with spin treated as in VASP. No atom moved by more than 0.03 Å. Our DFT code then relaxed the atoms again under each of six strains, at ±1%. A cell gives no moduli if an atom then moves by over 0.15 Å. One k-point is coarse for a metal, so a finer mesh could move the moduli either way. The moduli are Voigt's averages, an upper bound. Neighbours are counted within the mean of their solid-angle shells, and their means are over the atoms. The mean bond length averages each kind of bond's median. The formation energy is from the elements' crystals and molecules, whose runs had their own cutoff and k-meshes, with no correction.", "check_against_measurements": {"summary": "Against measurements on amorphous metals, this method's mean error, and its root-mean-square error in a change, were: density 3% high and 9% (31 cases); Young's modulus 9% low and 17% (58 cases, and 2 with no value). Over amorphous materials of all sorts, they were 1% high and 2% for 50 bond lengths, and 1% high and 13% for 53 coordination numbers. No formation energy or thermal conductivity was compared. Magnetisations were compared almost only for alloys rich in Fe, Co and Ni. The spins start parallel, so a dilute alloy can keep a moment here and really be no ferromagnet, as Co₄₅Y₅₅ did, with 0.12 T. Moduli for which DFT relaxed the atoms under strain, as here, weren't compared with measurements. In those that were, a learned potential proposed how the atoms shift, which relaxes them less fully, and so gives stiffer values. So this record's method is probably further below measured moduli, on average, than that comparison shows.", "properties": {"density": {"bar": "missed, with an error in a change of 9%, against a bar of 5.5% and 80% for predicting no change", "least_change_taken_as_resolved": "10%"}, "Young's modulus": {"bar": "unchecked", "least_change_taken_as_resolved": "22%"}}}, "atoms_in_the_cell": {"Cu": 19, "Ta": 33, "Zr": 48}, "density_g_per_cm3": 9.827, "youngs_modulus_gpa": 75.995, "mean_coordination": 12.24, "mean_bond_length_angstrom": 3.043, "formation_energy_ev_per_atom": 0.079, "bulk_modulus_gpa": 124.189, "shear_modulus_gpa": 27.18, "failures": [], "structure_from_the_learned_potential": {"cubic_cell_side_angstrom": 12.525, "positions_angstrom": {"Cu": [[9.293, 6.464, 8.292], [10.531, 10.707, 0.944], [6.846, 0.187, 6.198], [9.792, 8.545, 4.054], [9.506, 10.831, 3.055], [6.326, 7.054, 11.365], [6.541, 9.376, 9.928], [8.4, 9.007, 8.31], [7.646, 10.868, 1.427], [4.687, 3.088, 0.005], [10.729, 9.041, 6.733], [7.545, 2.401, 7.569], [10.914, 3.786, 3.946], [4.578, 11.66, 7.254], [4.767, 2.055, 3.657], [6.861, 9.3, 12.314], [1.688, 7.998, 8.35], [1.649, 0.511, 10.374], [9.435, 2.989, 5.664]], "Ta": [[1.233, 6.156, 1.498], [4.379, 4.331, 5.045], [2.53, 2.209, 4.898], [4.373, 8.902, 3.904], [3.969, 9.147, 8.493], [10.774, 5.235, 10.412], [5.277, 4.417, 7.852], [1.611, 7.954, 3.82], [11.334, 6.89, 12.517], [0.157, 8.969, 1.461], [5.628, 4.735, 10.696], [1.891, 10.769, 12.465], [6.033, 6.667, 4.85], [0.845, 4.989, 11.364], [3.061, 8.409, 1.315], [0.499, 2.949, 9.485], [6.106, 1.068, 1.694], [11.916, 11.676, 6.612], [1.054, 12.523, 4.599], [11.479, 9.48, 11.452], [0.429, 2.33, 3.127], [2.519, 3.85, 7.186], [0.44, 5.374, 8.29], [2.756, 0.702, 2.303], [11.746, 0.718, 8.767], [2.22, 10.571, 2.901], [7.734, 4.976, 6.573], [6.623, 12.167, 11.637], [7.522, 12.444, 3.661], [8.809, 10.642, 11.308], [9.482, 0.687, 7.066], [3.74, 6.207, 3.082], [7.161, 9.302, 3.734]], "Zr": [[1.426, 7.9, 11.32], [1.164, 2.199, 0.04], [1.022, 10.491, 9.3], [11.939, 10.078, 4.179], [3.236, 3.119, 10.023], [6.085, 7.556, 1.652], [12.321, 2.38, 6.262], [8.461, 5.782, 3.557], [8.492, 7.702, 6.041], [10.509, 0.704, 4.207], [12.486, 12.237, 1.779], [4.314, 9.022, 11.316], [6.031, 4.37, 2.133], [4.539, 11.971, 4.478], [6.984, 2.751, 4.801], [8.571, 5.486, 0.283], [8.717, 2.773, 2.437], [0.265, 7.555, 6.222], [11.714, 12.293, 11.406], [2.324, 10.115, 6.093], [10.277, 3.326, 8.313], [5.916, 1.77, 9.641], [8.895, 10.783, 5.77], [2.955, 3.601, 2.115], [8.885, 7.745, 10.751], [3.336, 6.188, 9.413], [4.773, 1.795, 6.777], [3.73, 5.774, 12.504], [2.041, 0.624, 7.558], [7.386, 2.665, 12.183], [10.716, 2.673, 11.534], [4.039, 11.727, 9.794], [1.238, 4.958, 4.587], [10.317, 10.746, 8.889], [6.278, 7.066, 8.42], [9.214, 8.495, 1.379], [7.976, 4.509, 9.629], [4.972, 10.781, 1.517], [9.152, 0.417, 0.823], [3.469, 6.935, 6.324], [11.441, 6.708, 3.173], [11.578, 7.739, 9.151], [5.908, 9.514, 6.324], [7.115, 11.495, 8.579], [3.903, 0.654, 12.187], [10.702, 5.413, 6.085], [8.933, 0.859, 10.073], [11.526, 4.235, 1.322]]}}, "structure_relaxed_by_dft": {"cubic_cell_side_angstrom": 12.5, "positions_angstrom": {"Cu": [[9.251, 6.469, 8.32], [10.481, 10.543, 0.93], [6.823, 0.176, 6.159], [9.712, 8.567, 3.967], [9.501, 10.83, 3.032], [6.235, 7.042, 11.283], [6.485, 9.412, 9.85], [8.404, 8.983, 8.264], [7.626, 10.824, 1.388], [4.843, 3.158, 0.033], [10.734, 8.975, 6.772], [7.558, 2.373, 7.559], [10.917, 3.858, 3.974], [4.567, 11.632, 7.207], [4.78, 1.998, 3.544], [6.81, 9.263, 12.265], [1.676, 8.004, 8.355], [1.76, 0.561, 10.347], [9.419, 2.992, 5.638]], "Ta": [[1.174, 6.157, 1.489], [4.337, 4.287, 4.961], [2.534, 2.189, 4.813], [4.348, 8.892, 3.933], [3.94, 9.177, 8.405], [10.587, 5.149, 10.602], [5.23, 4.484, 7.743], [1.585, 7.917, 3.826], [11.216, 6.958, 12.431], [0.164, 8.957, 1.48], [5.579, 4.704, 10.642], [1.991, 10.852, 0.027], [6.002, 6.581, 4.904], [0.784, 5.021, 11.25], [3.032, 8.42, 1.333], [0.507, 2.893, 9.426], [6.234, 1.084, 1.61], [11.956, 11.647, 6.621], [1.0, 0.027, 4.596], [11.465, 9.49, 11.339], [0.313, 2.337, 3.071], [2.513, 3.856, 7.127], [0.516, 5.355, 8.317], [2.641, 0.622, 2.179], [11.787, 0.718, 8.727], [2.172, 10.549, 2.965], [7.762, 4.967, 6.586], [6.627, 12.072, 11.562], [7.487, 12.457, 3.645], [8.805, 10.603, 11.294], [9.495, 0.678, 7.043], [3.71, 6.202, 3.076], [7.083, 9.376, 3.7]], "Zr": [[1.447, 7.927, 11.332], [1.17, 2.226, 0.059], [1.087, 10.493, 9.314], [11.871, 10.017, 4.232], [3.221, 3.101, 9.961], [5.966, 7.549, 1.689], [12.301, 2.366, 6.215], [8.409, 5.719, 3.544], [8.542, 7.644, 5.981], [10.449, 0.687, 4.232], [12.333, 12.136, 1.875], [4.29, 8.992, 11.286], [5.986, 4.38, 2.168], [4.502, 11.95, 4.489], [6.91, 2.802, 4.841], [8.438, 5.513, 0.271], [8.75, 2.774, 2.512], [0.301, 7.488, 6.219], [11.889, 12.207, 11.411], [2.279, 10.073, 6.065], [10.238, 3.311, 8.335], [5.958, 1.767, 9.648], [8.875, 10.748, 5.762], [2.914, 3.576, 2.065], [8.801, 7.756, 10.742], [3.329, 6.196, 9.361], [4.775, 1.796, 6.801], [3.68, 5.778, 12.446], [2.083, 0.61, 7.543], [7.597, 2.725, 12.114], [10.872, 2.478, 11.637], [4.143, 11.711, 9.787], [1.232, 4.937, 4.544], [10.32, 10.724, 8.829], [6.228, 7.073, 8.359], [9.037, 8.39, 1.422], [7.902, 4.537, 9.592], [4.919, 10.782, 1.512], [9.19, 0.371, 0.928], [3.443, 6.868, 6.301], [11.372, 6.696, 3.233], [11.562, 7.621, 9.193], [5.975, 9.463, 6.336], [7.16, 11.533, 8.53], [4.0, 0.807, 12.168], [10.745, 5.382, 6.209], [8.986, 0.84, 10.064], [11.4, 4.331, 1.253]]}}, "run_times": ["tight r²SCAN relaxation in our DFT code, 6 runs (100 atoms): 76 to 165 s each on 16 vCPUs (AMD EPYC, Intel Xeon).", "r²SCAN relaxations in our DFT code at a strain of each sign, 29 runs (100 atoms): 114 to 454 s each on 16 vCPUs (AMD EPYC, Intel Xeon)."]}